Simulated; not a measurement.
{"material": "amorphous SiO₂/largely crystalline HfO₂ with an oxide layer of 75% P and 25% Li", "family": "dipole layers between amorphous silica and largely crystalline hafnia", "design": {"dopant": "Li", "codopant": "P", "share": 75}, "added_cations_1e14_per_cm2": {"Li": 1.81, "P": 5.44}, "method": "Learned potentials made this structure. NEP89 quenched the two films, and PET-MAD relaxed them, and then, with every mass set to 25 u, melted the middle of the stack at 5000 K, held it at 3200 K for 4.5 ps, cooled it to 1400 K in 9 ps and then to 100 K, and relaxed it. r²SCAN at 500 eV (PAW, Γ point, dipole correction) then relaxed it for up to 12 steps, towards 0.12 eV/Å. Atoms tagged 0 stayed where the potentials put them, and those tagged 2 moved as one body. The undoped stacks' and crystalline oxides' values were calculated beforehand in the DFT code, with the same PAW files. A threshold shift is the vacuum step of a blank, which is the same stack with a layer of HfO₂, less this stack's. In trials with P alone, no chain of bonds joined the silica to the hafnia in 3 of 16 cells. The shift of such a cell is that of two separate faces with the oxide between them, and not of a bonded gate stack.", "check_against_measurements": "This method missed its check: for six elements, differences between mean shifts were 0.32 V off, where 0.25 was allowed and predicting no change gives 0.44. That supports a large change's direction, and not its size. The other quantities are unchecked. No measured shift was compared for Li. No measured shift was compared for P.", "limits": "There is no silicon channel, gate metal or fixed charge, and the layer was put at the interface by hand. The potentials have no explicit long-range electrostatics. PET-MAD's energies favour large dipoles more than r²SCAN's do, so it probably exaggerates differences between layers. The slab's free faces can set its gap. The melt's height is fixed by an assumed volume for each oxide, which the added thickness mostly repeats.", "note": "This is one small glass. Its step scatters from glass to glass by 0.6 to 1.2 V, depending on the layer, so only the mean of many is a prediction. A state's shares are as the DFT code divides it among the atoms, and another division would give other shares.", "zero_of_the_shifts": "The blank only adds HfO₂ to HfO₂, which should shift nothing, yet its vacuum step lies 0.26 ± 0.05 V from that of the stack with no layer, for an unknown cause. So the zero of these shifts is unsure by about that much, and those from the blank were mostly more negative than the measured ones.", "threshold_shift_of_all_cells_V": {"mean": -0.681, "standard_error": 0.123, "cells": 127, "mean_from_the_stack_with_no_layer": -0.417}, "r2SCAN": {"vacuum_step_hafnia_less_silica_eV": -1.561, "slab_gap_eV": 2.966, "highest_filled_state_shares": {"O": 0.95, "Si": 0.01, "Hf": 0.0, "Li": 0.01, "P": 0.03}, "lowest_empty_state_shares": {"O": 0.45, "Si": 0.0, "Hf": 0.55, "Li": 0.0, "P": 0.0}, "threshold_shift_V": 0.143, "largest_force_left_eV_per_angstrom": 0.067, "dopants": {"Li": {"effective_coordination_number": 2.07, "oxygen_bond_angstrom": 1.845, "share_of_its_oxygens_on_Si": 0.0, "share_of_its_oxygens_on_Hf": 0.5}, "P": {"effective_coordination_number": 3.92, "oxygen_bond_angstrom": 1.538, "share_of_its_oxygens_on_Si": 0.29, "share_of_its_oxygens_on_Hf": 0.58}}, "Si_O_Si_bridges": 42, "oxygens_on_one_Si": 12, "O_O_bonds": 0}, "structure_from_the_learned_potentials": {"cell_angstrom": [10.5, 10.5, 30.0], "elements": "O O O O O O Si O O O O O Si Si O O Si O O Si O O Si Si O O O Si O Si Si O O O O O Si O O O Si O O Si Si Si O Si Si Si Si Si O O Si Si O O O O O Si O O Si O O O O O O O Hf O Hf Hf O Hf Hf Hf O Hf O O O O O O O Hf Hf O Hf Hf O O O O Hf O O O Hf O O O O Hf O O O O O Hf O O O Hf Hf Hf O Hf O O O Hf Hf O O O O O O O O O O Hf Hf O O O Hf O Li P O Li O O P O O O O O O P O O O P O O O P O P", "tags": "110111010000111101000011111101010110011010100010111110011111100110000001211121212222122121212111212211212112111221112111122221221122122221211122111111111111111111111111", "positions_angstrom": [[8.316, 3.508, 11.862], [3.238, 4.038, 11.384], [5.738, 10.232, 6.466], [4.173, 6.419, 15.241], [1.541, 3.376, 13.267], [4.436, 0.419, 10.839], [6.43, 6.566, 7.694], [0.809, 5.289, 11.389], [1.25, 0.537, 7.579], [0.655, 1.933, 5.459], [3.642, 8.702, 6.904], [6.142, 5.999, 9.216], [6.007, 3.959, 14.552], [5.219, 6.974, 10.186], [10.055, 1.343, 9.271], [3.556, 8.767, 12.163], [0.728, 7.141, 8.095], [2.289, 1.857, 9.584], [9.621, 7.134, 5.549], [8.644, 1.46, 8.434], [10.139, 5.967, 7.853], [3.02, 0.403, 5.786], [2.018, 4.622, 12.288], [8.322, 0.323, 12.625], [7.652, 3.274, 18.718], [5.831, 3.375, 10.898], [9.355, 7.144, 11.124], [0.819, 3.618, 14.703], [0.461, 9.756, 5.354], [4.859, 9.538, 11.607], [0.999, 1.764, 8.616], [2.457, 5.856, 13.201], [2.16, 6.698, 7.443], [1.005, 7.276, 9.65], [4.946, 5.954, 11.402], [4.944, 6.432, 6.98], [1.363, 0.512, 5.963], [7.738, 2.446, 9.379], [8.921, 9.517, 11.874], [7.773, 0.113, 8.207], [3.218, 0.52, 9.767], [8.379, 9.39, 6.037], [7.328, 3.056, 14.242], [7.14, 9.61, 7.094], [4.124, 10.233, 6.844], [3.674, 7.267, 7.615], [5.046, 4.046, 13.262], [10.28, 2.947, 6.444], [0.452, 6.85, 11.088], [5.696, 6.806, 15.281], [2.04, 9.266, 11.958], [7.28, 2.631, 10.919], [9.767, 3.93, 14.231], [0.056, 8.493, 7.5], [9.87, 8.713, 6.047], [4.806, 4.358, 11.705], [1.594, 10.184, 13.315], [1.124, 7.966, 12.056], [6.567, 5.509, 14.769], [1.603, 4.73, 15.55], [9.277, 1.496, 13.234], [9.252, 5.818, 6.496], [8.962, 2.128, 6.982], [5.611, 8.513, 10.628], [8.697, 3.03, 13.384], [9.746, 4.379, 5.853], [3.961, 7.389, 9.21], [6.796, 8.162, 7.758], [7.65, 5.815, 6.902], [4.055, 0.388, 8.337], [0.745, 3.134, 7.759], [2.073, 10.031, 10.503], [5.254, 6.71, 23.116], [10.378, 7.065, 18.631], [4.358, 1.507, 16.449], [0.002, 7.886, 20.345], [5.253, 2.826, 24.59], [5.238, 10.189, 19.005], [3.504, 4.122, 24.22], [2.222, 6.699, 14.947], [1.754, 2.827, 24.592], [7.005, 9.373, 24.217], [0.004, 0.343, 22.831], [7.004, 2.872, 22.635], [7.075, 0.421, 19.709], [5.256, 8.078, 24.587], [5.254, 0.018, 24.642], [3.11, 0.814, 14.923], [3.502, 2.871, 22.635], [0.434, 5.803, 17.262], [3.504, 9.372, 24.217], [0.966, 3.871, 17.972], [7.002, 4.122, 24.22], [10.485, 0.862, 20.082], [3.454, 0.097, 19.919], [4.78, 6.228, 20.707], [3.504, 0.344, 22.828], [8.912, 1.77, 20.954], [8.752, 6.708, 23.118], [0.007, 8.123, 22.631], [9.445, 9.68, 20.35], [6.765, 8.574, 18.939], [0.004, 9.37, 24.218], [9.367, 4.598, 19.938], [3.505, 5.595, 22.83], [6.025, 8.311, 14.61], [4.957, 1.71, 18.479], [1.753, 6.708, 23.115], [7.28, 5.695, 19.09], [4.009, 8.175, 18.849], [5.188, 3.166, 15.706], [8.754, 8.077, 24.588], [8.753, 0.019, 24.646], [6.994, 2.315, 20.345], [2.971, 4.228, 20.216], [5.311, 9.15, 20.896], [0.005, 2.87, 22.638], [5.763, 6.854, 18.567], [7.44, 9.018, 20.736], [3.61, 2.164, 20.217], [2.58, 2.038, 17.52], [5.255, 1.459, 23.117], [3.505, 8.121, 22.633], [1.754, 5.268, 24.643], [5.253, 5.268, 24.644], [2.367, 8.969, 17.582], [1.754, 1.458, 23.119], [8.755, 2.828, 24.592], [9.018, 4.966, 17.424], [5.247, 1.462, 21.096], [8.75, 5.268, 24.646], [7.002, 5.594, 22.83], [1.81, 7.193, 21.011], [7.007, 8.123, 22.632], [1.753, 8.077, 24.586], [7.006, 0.346, 22.829], [1.755, 0.018, 24.645], [3.288, 8.673, 20.647], [0.003, 4.122, 24.221], [4.057, 10.071, 17.257], [1.409, 9.279, 19.395], [8.649, 7.331, 21.014], [8.756, 1.46, 23.12], [0.002, 5.595, 22.832], [9.061, 6.44, 14.795], [1.119, 2.492, 17.378], [7.667, 10.165, 14.01], [0.043, 4.136, 21.184], [7.187, 7.618, 12.272], [7.304, 1.128, 11.626], [8.385, 4.655, 18.795], [0.224, 1.504, 18.194], [5.758, 0.243, 15.422], [1.65, 1.615, 20.907], [5.307, 3.758, 20.338], [5.491, 10.12, 12.995], [6.242, 7.075, 16.753], [2.2, 10.091, 14.78], [1.299, 10.028, 16.043], [9.357, 7.705, 13.579], [2.19, 7.089, 17.107], [8.62, 7.939, 12.306], [2.888, 8.713, 14.847], [4.446, 5.272, 18.491], [0.203, 6.741, 15.58], [6.199, 9.809, 14.33], [0.691, 2.404, 15.861], [4.33, 4.912, 19.977]]}, "structure_after_r2SCAN": {"cell_angstrom": [10.5, 10.5, 30.0], "elements": "O O O O O O Si O O O O O Si Si O O Si O O Si O O Si Si O O O Si O Si Si O O O O O Si O O O Si O O Si Si Si O Si Si Si Si Si O O Si Si O O O O O Si O O Si O O O O O O O Hf O Hf Hf O Hf Hf Hf O Hf O O O O O O O Hf Hf O Hf Hf O O O O Hf O O O Hf O O O O Hf O O O O O Hf O O O Hf Hf Hf O Hf O O O Hf Hf O O O O O O O O O O Hf Hf O O O Hf O Li P O Li O O P O O O O O O P O O O P O O O P O P", "tags": "110111010000111101000011111101010110011010100010111110011111100110000001211121212222122121212111212211212112111221112111122221221122122221211122111111111111111111111111", "positions_angstrom": [[8.564, 3.561, 11.789], [3.433, 4.054, 11.352], [5.738, 10.232, 6.466], [4.493, 6.469, 15.139], [1.753, 3.413, 13.238], [4.497, 0.476, 10.83], [6.43, 6.566, 7.694], [0.986, 5.312, 11.382], [1.25, 0.537, 7.579], [0.655, 1.933, 5.459], [3.642, 8.702, 6.904], [6.142, 5.999, 9.216], [6.252, 4.03, 14.511], [5.246, 7.012, 10.17], [10.058, 1.328, 9.269], [3.684, 8.82, 12.171], [0.728, 7.141, 8.095], [2.293, 1.862, 9.583], [9.621, 7.134, 5.549], [8.644, 1.46, 8.434], [10.139, 5.967, 7.853], [3.02, 0.403, 5.786], [2.216, 4.65, 12.249], [8.575, 0.398, 12.582], [8.092, 3.387, 18.695], [6.032, 3.458, 10.953], [9.486, 7.128, 11.235], [1.04, 3.696, 14.668], [0.461, 9.756, 5.354], [4.968, 9.595, 11.573], [0.999, 1.764, 8.616], [2.692, 5.886, 13.139], [2.16, 6.698, 7.443], [1.019, 7.312, 9.646], [5.066, 6.032, 11.435], [4.944, 6.432, 6.98], [1.363, 0.512, 5.963], [7.785, 2.5, 9.345], [9.225, 9.575, 11.901], [7.773, 0.113, 8.207], [3.256, 0.549, 9.776], [8.379, 9.39, 6.037], [7.547, 3.111, 14.144], [7.14, 9.61, 7.094], [4.124, 10.233, 6.844], [3.674, 7.267, 7.615], [5.212, 4.134, 13.286], [10.28, 2.947, 6.444], [0.58, 6.867, 11.113], [6.011, 6.871, 15.201], [2.158, 9.293, 11.986], [7.462, 2.698, 10.912], [9.99, 4.018, 14.183], [0.056, 8.493, 7.5], [9.87, 8.713, 6.047], [4.978, 4.428, 11.725], [1.749, 10.2, 13.359], [1.271, 7.968, 12.09], [6.872, 5.564, 14.695], [1.863, 4.803, 15.488], [9.529, 1.574, 13.187], [9.252, 5.818, 6.496], [8.962, 2.128, 6.982], [5.65, 8.561, 10.548], [8.935, 3.104, 13.321], [9.746, 4.379, 5.853], [3.961, 7.389, 9.21], [6.796, 8.162, 7.758], [7.65, 5.815, 6.902], [4.055, 0.388, 8.337], [0.745, 3.134, 7.759], [2.145, 10.045, 10.533], [5.714, 6.812, 23.088], [10.83, 7.264, 18.559], [4.635, 1.58, 16.397], [0.422, 7.986, 20.319], [5.713, 2.928, 24.562], [5.637, 10.269, 18.937], [3.963, 4.224, 24.192], [2.551, 6.76, 14.872], [2.214, 2.929, 24.564], [7.465, 9.476, 24.189], [0.464, 0.446, 22.803], [7.464, 2.975, 22.607], [7.482, 0.511, 19.645], [5.716, 8.181, 24.56], [5.713, 0.121, 24.614], [3.341, 0.881, 14.876], [3.962, 2.974, 22.607], [0.807, 5.929, 17.213], [3.964, 9.475, 24.189], [1.303, 3.979, 17.922], [7.461, 4.225, 24.192], [10.965, 0.894, 20.052], [3.909, 0.188, 19.923], [5.209, 6.301, 20.664], [3.964, 0.447, 22.8], [9.382, 1.852, 20.916], [9.212, 6.811, 23.09], [0.467, 8.225, 22.603], [9.843, 9.765, 20.356], [7.163, 8.649, 18.882], [0.464, 9.472, 24.191], [9.794, 4.766, 19.878], [3.965, 5.697, 22.803], [6.276, 8.398, 14.575], [5.293, 1.779, 18.416], [2.213, 6.811, 23.087], [7.661, 5.802, 19.052], [4.389, 8.258, 18.815], [5.475, 3.249, 15.697], [9.214, 8.18, 24.561], [9.213, 0.122, 24.619], [7.474, 2.389, 20.314], [3.407, 4.302, 20.188], [5.746, 9.22, 20.847], [0.465, 2.972, 22.61], [6.139, 6.943, 18.508], [7.86, 9.099, 20.674], [4.073, 2.248, 20.201], [2.881, 2.144, 17.393], [5.715, 1.562, 23.089], [3.965, 8.224, 22.605], [2.213, 5.37, 24.615], [5.713, 5.371, 24.616], [2.695, 9.011, 17.56], [2.214, 1.561, 23.091], [9.215, 2.93, 24.564], [9.382, 5.124, 17.374], [5.716, 1.56, 21.071], [9.21, 5.37, 24.618], [7.462, 5.697, 22.802], [2.245, 7.308, 20.98], [7.467, 8.225, 22.604], [2.213, 8.179, 24.558], [7.466, 0.449, 22.802], [2.215, 0.12, 24.617], [3.732, 8.771, 20.627], [0.463, 4.225, 24.194], [4.343, 10.149, 17.241], [1.793, 9.463, 19.414], [9.086, 7.412, 20.978], [9.216, 1.562, 23.093], [0.461, 5.697, 22.804], [9.354, 6.436, 14.845], [1.423, 2.599, 17.332], [7.869, 10.266, 13.942], [0.471, 4.192, 21.114], [7.315, 7.872, 12.189], [7.533, 1.184, 11.593], [8.784, 4.787, 18.756], [0.579, 1.612, 18.193], [5.972, 0.312, 15.349], [2.095, 1.707, 20.886], [5.749, 3.84, 20.285], [5.662, 10.174, 12.935], [6.558, 7.124, 16.678], [2.447, 10.148, 14.783], [1.583, 10.074, 16.068], [9.38, 7.753, 13.663], [2.589, 7.131, 17.047], [8.766, 8.03, 12.339], [3.172, 8.791, 14.83], [4.848, 5.343, 18.449], [0.549, 6.862, 15.531], [6.411, 9.883, 14.249], [0.904, 2.503, 15.844], [4.764, 4.985, 19.935]]}, "run_times": ["melt and quench of 2 cells with the learned potential PET-MAD, 64 runs (168 atoms): 2,181 to 4,657 s each on 4 vCPUs (AMD EPYC, Intel Xeon).", "r²SCAN relaxation, 128 runs (168 atoms): 106 to 568 s each on 16 vCPUs (AMD EPYC, Intel Xeon).", "HSE06 single point, 4 runs (168 atoms): 390 to 736 s each on 16 vCPUs (AMD EPYC, Intel Xeon)."]}